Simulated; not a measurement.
{"formula": "C14H16B2FeO4", "space_group": "C2/m", "property": "relaxed structure and formation energy", "method": {"name": "r²SCAN+rVV10", "program": "dft", "known_error": "On molecular and organic crystals with hydrogen in our tests, none with a Hubbard U, it put 14 formation energies 0.1 eV per atom below their measured enthalpies, and made volumes 5% too small, on average. Its competing phases and elements may have used any of our builds. Put on one zero, their energies agreed within 0.13 meV per atom in nine of ten, but about one magnetic run in fifty ended in another state."}, "notes": ["The hull is built from a list of measured and predicted phases of these elements, in the same method. Most of those were relaxed by a learned potential and then loosely by DFT, which in a few left the potential's cell as it was.", "In our tests the cohesive energies of 22 transition metals missed by 0.4 eV per atom on average, and a compound carries its elements' errors in proportion.", "The formation energy leaves out zero-point energy, which matters with so much hydrogen.", "The cohesive energy is relative to free atoms, and not to free molecules.", "An organic compound can lie far above the hull and still keep, since its bonds change only over high barriers.", "The groups are judged by their atoms' distances, and leave out bonds to metals.", "A label such as H1 counts that element's sites, in the structure's order.", "Our list of phases has no other structure of this formula, so none was compared.", "In a crystal of molecules, the gap in r²SCAN+rVV10 was typically 35 to 45% narrower than by G₀W₀ in our tests."], "structure": {"cell": {"a": 6.921, "b": 9.763, "c": 9.762, "beta": 104.93}, "sites": [["Fe", "2a", 0, 0, 0], ["H", "8j", 0.0448, 0.3774, 0.361], ["H", "8j", 0.1212, 0.2232, 0.1829], ["H", "8j", 0.1427, 0.3611, 0.9795], ["H", "8j", 0.2344, 0.3777, 0.5233], ["B", "4i", 0.0875, 0, 0.6999], ["C", "4i", 0.0727, 0, 0.2163], ["C", "8j", 0.1536, 0.1181, 0.1629], ["C", "8j", 0.1892, 0.4209, 0.4167], ["C", "8j", 0.2182, 0.4267, 0.9209], ["O", "8j", 0.1644, 0.1175, 0.6581]], "relaxed_in": "r²SCAN+rVV10", "before_relaxation": {"source": "a measured one from the Crystallography Open Database", "space_group": "C2/m", "cell": {"a": 7.012, "b": 10.052, "c": 9.891, "beta": 104.21}, "sites": [["Fe", "2a", 0, 0, 0], ["H", "8j", 0.0557, 0.3896, 0.3634], ["H", "8j", 0.1259, 0.2042, 0.1807], ["H", "8j", 0.1503, 0.3748, 0.967], ["H", "8j", 0.2236, 0.3896, 0.5074], ["B", "4i", 0.0923, 0, 0.7043], ["C", "4i", 0.0683, 0, 0.2141], ["C", "8j", 0.1514, 0.114, 0.1625], ["C", "8j", 0.1871, 0.4245, 0.4109], ["C", "8j", 0.2227, 0.4302, 0.9197], ["O", "8j", 0.1682, 0.1128, 0.6638]]}}, "values": {"formation_energy_eV_per_atom": -0.327, "energy_above_hull_meV_per_atom": 244, "cohesive_energy_eV_per_atom": 5.04, "band_gap_eV": 2.96, "gap_is_direct": false, "least_direct_gap_eV": 2.99, "density_g_per_cm3": 1.7, "volume_Å3_per_atom": 8.61, "magnetic_order": "none", "covalent_groups_of_non_metals_per_formula_unit": {"C7H8BO2": 2}, "dimensions_of_bonding": 0, "is_polar": false, "nearest_neighbours_Å": {"H–C": 1.08, "B–O": 1.37, "C–C": 1.42, "Fe–C": 2.03}, "neighbours": {"Fe": "10 C (8 at 2.03 and 2 at 2.04 Å)", "H1, H2, H3 and H4": "1 C at 1.08 to 1.09 Å", "B": "2 O at 1.37 Å (114° apart) and 1 C at 1.54 Å", "C1": "2 C at 1.44 Å, 1 B at 1.54 Å and 1 Fe at 2.04 Å", "C2 and C4": "1 H at 1.08 Å, 2 C at 1.42 to 1.44 Å (C–C–C 108 to 109°) and 1 Fe at 2.03 Å", "C3": "2 H at 1.09 Å (109° apart), 1 O at 1.44 Å and 1 C at 1.54 Å (O–C–C 105°)", "O": "1 B at 1.37 Å and 1 C at 1.44 Å (B–O–C 108°)"}, "lowest_mixture_of_other_formulas": [{"formula": "CH4", "space_group": "I-43m", "share_of_atoms": 0.54, "formation_energy_eV_per_atom": -0.258, "structure_is_from": "the Materials Project"}, {"formula": "C", "share_of_atoms": 0.27}, {"formula": "Fe3B7O14", "space_group": "R3c", "share_of_atoms": 0.185, "formation_energy_eV_per_atom": -2.328, "structure_is_by_analogy": true}, {"formula": "Fe", "share_of_atoms": 0.004}], "energy_above_that_mixture_meV_per_atom": 244}, "measured": ["Measured at 150 K: a = 7.012 Å, b = 10.052 Å, c = 9.891 Å and β = 104.21° (Bresner et al., Dalton transactions, 2006; COD 7007430). The relaxed volume is 5.7% smaller. In the measured cell, the relaxed fractional coordinates put every atom but H within 0.08 Å of its measured place, and every H within 0.21 Å. A measured place of H is often rough, above all where it was found with X-rays, which hardly see H and put it too near the atom that it is bonded to.", "Measured: volume 9.13 Å³/atom (150 K, diffraction)."], "notes_on_the_results": {"notes": ["DFT reaches this structure both by itself and after a learned potential has taken the relaxation's first steps. No distortion of lower symmetry was looked for, except any that an order of spins or orbitals brings, so the crystal may be unstable against one.", "Its volume ends 6% smaller than in the measured structure from which it began. The calculation leaves out thermal and zero-point expansion.", "The strongest bonds, judged by their lengths, form separate FeH₁₆B₂C₁₄O₄ groups, and the shortest contact between those is H–H at 2.11 Å. Between atoms other than H it is C–O at 3.19 Å.", "The formation energy is relative to ferromagnetic bcc Fe, H₂ molecules, α-rhombohedral B, graphite and O₂ molecules.", "No moments survive from a start with parallel spins.", "The band gap is indirect, from Γ to a point near k = (0.53, 0, −0.02). The least direct gap lies at a point near k = (0.48, 0, 0.01). Here k is in the reciprocal axes of the conventional cell."]}, "run_times": {"relaxation_and_ground_state": ["The learned potential PET-OMat, first guess at the structure, which DFT may not use (37 atoms): 14 s on 4 vCPUs (AMD EPYC).", "r²SCAN+rVV10 single point, 2 runs (37 atoms, 30 k-points, spin-polarised): 6 to 8 s each on 16 vCPUs (AMD EPYC).", "r²SCAN+rVV10 relaxation, 5 runs (37 atoms): from 7 s (18 k-points, 7 steps) to 15 s (135 k-points, 2 steps) on 16 vCPUs, summing to 57 s.", "r²SCAN+rVV10 single point with band energies, 3 runs (37 atoms, 30 k-points): from 5 s (bands at 25 k-points) to 11 s (bands at 76 k-points) on 16 vCPUs (AMD EPYC), summing to 22 s.", "Together these used 26 vCPU-minutes."]}}